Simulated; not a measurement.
{"formula": "Na3NbBr7", "space_group": "Cm", "property": "effective masses", "method": {"name": "r²SCAN+rVV10 without spin–orbit coupling or phonons, as the bare bands' conductivity masses, averaged over each edge's carriers at 300 K", "program": "The DFT code and BoltzTraP2 26.3.1"}, "notes": ["A carrier's mass is the harmonic mean over directions.", "The distance to the next band is the least at one k-point, among the states within 0.1 eV of the edge.", "The moments are held in their order, which a real crystal may have lost at 300 K. Another order, even of nearly the same energy, can halve or double a heavy mass.", "Values are capped at 50 mₑ. A heavier mass is only rough, and the interpolation's noise can make it far too light.", "The remaining notes are on the crystal's structure and ground state.", "Without a U, the gap in r²SCAN+rVV10 of a compound with moments on an open d shell can be several times too narrow.", "r²SCAN+rVV10 can choose the wrong magnetic order, or give one to a crystal that really has none."], "caution": "Some of these results are doubtful; see the notes after them.", "values": {"electron_mass_mₑ": 8.2, "electron_masses_by_direction_mₑ": {"along a": 4.2, "along b": 8.7, "normal to the ab plane": "over 50"}, "electron_density_of_states_mass_mₑ": 5.4, "effective_density_of_conduction_states_at_300_K_per_cm3": 3.1e+20, "distance_to_the_next_conduction_band_of_its_spin_eV": 0.04, "hole_mass_mₑ": 5.8, "hole_masses_by_direction_mₑ": {"along a": 3.0, "along b": 5.9, "normal to the ab plane": "over 50"}, "hole_density_of_states_mass_mₑ": 4.5, "effective_density_of_valence_states_at_300_K_per_cm3": 2.4e+20, "distance_to_the_next_valence_band_of_its_spin_eV": 1.32}, "structure": {"cell": {"a": 11.714, "b": 8.87, "c": 7.043, "beta": 94.53}, "sites": [["Na", "2a", 0, 0, 0], ["Na", "4b", 0.1814, 0.2699, 0.4773], ["Nb", "2a", 0.6744, 0, 0.9821], ["Br", "2a", 0.0816, 0, 0.3795], ["Br", "2a", 0.5446, 0, 0.2623], ["Br", "2a", 0.8091, 0, 0.6934], ["Br", "4b", 0.0467, 0.296, 0.8084], ["Br", "4b", 0.3028, 0.2924, 0.1324]], "relaxed_in": "r²SCAN+rVV10", "starting_structure": "a calculated one from the Alexandria database"}, "ground_state": {"method": "r²SCAN+rVV10", "program": "dft", "energy_above_hull_meV_per_atom": 93, "magnetic_order": "antiferromagnetic", "kind_of_order_is_decided_in_this_method": false}, "notes_on_the_results": {"notes": ["Electrons: 4.15 mₑ along a, 8.73 along b and 80 normal to the ab plane, with a harmonic mean of 8.16. Their density-of-states mass, with all bands and valleys, is 5.39 mₑ. At the edge's own wavevector, the next band of its spin lies 0.18 eV higher. Among the states within 0.1 eV of the edge, that vertical distance falls to about 0.04 eV.", "Holes: 3.02 mₑ along a, 5.91 along b and 62 normal to the ab plane, with a harmonic mean of 5.81. Their density-of-states mass, with all bands and valleys, is 4.47 mₑ. At the edge's own wavevector, the next band of its spin lies 1.51 eV lower. Among the states within 0.1 eV of the edge, that vertical distance falls to about 1.32 eV.", "The gap of these bands, 0.47 eV, is well under HSE06's, 1.54, so their edges may be other states than the real ones, or have other shapes.", "The magnetic cell is twice as large as the crystal's primitive cell. That folds the bands, so the next band can be the same one, brought from another wavevector.", "The remaining notes are on the crystal's structure and ground state.", "The magnetic order is undecided, since the lowest states are too close to rank with confidence. The spins lie 7.0 Å or more apart and hardly couple, so they would be paramagnetic at all but the lowest temperatures.", "The gap depends on the order: in r²SCAN+rVV10 and on the same k-points, another state, with a net moment of 1.0 μB per formula unit, has a gap that is 0.14 eV narrower."], "on_the_method": {"known_error": "We have no test on magnets or on bands as narrow as its electrons' and holes', whose masses depend strongly on the functional, and whose real carriers often hop as small polarons."}}, "run_times": {"this_property": ["r²SCAN+rVV10 single point with band energies, 4 runs (22 atoms, 72 k-points, spin-polarised): from 27 s (bands at 24 k-points) to 1.9 min (bands at 320 k-points) on 16 vCPUs (AMD EPYC), summing to 5.8 min.", "BoltzTraP2, band interpolation and Boltzmann transport (22 atoms, 8 bands, 162 irreducible k-points): 3 s on 4 vCPUs (AMD EPYC).", "Together these used 94 vCPU-minutes."]}}